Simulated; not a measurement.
{"formula": "Ca2TeBr2", "space_group": "P-3m1", "property": "relaxed structure and formation energy", "method": {"name": "r²SCAN+rVV10", "program": "dft", "known_error": "On layered crystals in our tests, it missed measured formation enthalpies by 0.08 eV per atom and volumes by 1.9% on average. Its competing phases and elements may have used any of our builds. Put on one zero, their energies agreed within 0.13 meV per atom in nine of ten, but about one magnetic run in fifty ended in another state."}, "notes": ["The values with spin–orbit coupling rest on a further run, with no atom moved. All the others leave it out.", "The hull is built from a list of measured and predicted phases of these elements, in the same method. Most of those were relaxed by a learned potential and then loosely by DFT, which in a few left the potential's cell as it was.", "The formation energy is relative to fcc Ca, trigonal Te and solid Br₂.", "Our list of phases has no other structure of this formula, so none was compared.", "The gap in r²SCAN+rVV10 is typically 20 to 30% too narrow, by our tests.", "With spin–orbit coupling a gap in r²SCAN+rVV10 is usually too narrow, so it needn't be nearer the real one than the gap without."], "structure": {"cell": {"a": 4.376, "c": 9.704}, "sites": [["Ca", "2d", "1/3", "2/3", 0.1945], ["Te", "1a", 0, 0, 0], ["Br", "2d", "1/3", "2/3", 0.6552]], "relaxed_in": "r²SCAN+rVV10", "before_relaxation": {"source": "a calculated one from the Alexandria database", "space_group": "P-3m1", "cell": {"a": 4.416, "c": 10.45}, "sites": [["Ca", "2d", "1/3", "2/3", 0.1819], ["Te", "1a", 0, 0, 0], ["Br", "2d", "1/3", "2/3", 0.6767]]}}, "values": {"formation_energy_eV_per_atom": -2.139, "energy_above_hull_meV_per_atom": 11, "cohesive_energy_eV_per_atom": 4.12, "band_gap_eV": 2.89, "gap_is_direct": false, "least_direct_gap_eV": 3.61, "density_g_per_cm3": 3.79, "volume_Å3_per_atom": 32.19, "magnetic_order": "none", "formation_energy_with_spin_orbit_eV_per_atom": -2.132, "band_gap_with_spin_orbit_eV": 2.64, "least_direct_gap_with_spin_orbit_eV": 3.47, "dimensions_of_bonding": 2, "is_polar": false, "nearest_neighbours_Å": {"Ca–Br": 2.92, "Ca–Te": 3.15}, "neighbours": {"Ca": "3 Br at 2.92 Å and 3 Te at 3.15 Å [CaBr₃Te₃ octahedron, angles 87 to 97°]", "Te": "6 Ca at 3.15 Å", "Br": "3 Ca at 2.92 Å"}, "lowest_mixture_of_other_formulas": [{"formula": "CaBr2", "space_group": "R-3m", "share_of_atoms": 0.6, "formation_energy_eV_per_atom": -2.298, "structure_is_from": "Alexandria"}, {"formula": "CaTe", "space_group": "Fm-3m", "share_of_atoms": 0.4, "formation_energy_eV_per_atom": -1.927, "structure_is_from": "the Materials Project"}], "energy_above_that_mixture_meV_per_atom": 11}, "notes_on_the_results": {"notes": ["DFT reaches this structure both by itself and after a learned potential has taken the relaxation's first steps. No distortion of lower symmetry was looked for, except any that an order of spins or orbitals brings, so the crystal may be unstable against one.", "Through its 3 Te and 3 Br, Ca shares edges with 9 Ca, and corners with 3 Ca (Ca–Te–Ca 180°).", "The strongest bonds, judged by their lengths, form layers, and the shortest contact between those is Br–Br at 3.93 Å.", "The CaBr₂ in the mixture lies 7 meV per atom below a measured form, which is in space group Pnnm (COD 4031227).", "No moments survive from a start with parallel spins.", "The band gap is indirect, from Γ to M. The least direct gap lies at M."]}, "run_times": {"relaxation_and_ground_state": ["The learned potential PET-MAD, first guess at the structure, which DFT may not use (5 atoms): 12 s on 4 vCPUs (AMD EPYC).", "r²SCAN+rVV10 single point, 3 runs (5 atoms): from 5 s (50 k-points) to 13 s (75 k-points, spin-polarised) on 4 vCPUs (Intel Xeon), summing to 31 s.", "r²SCAN+rVV10 relaxation, 4 runs (5 atoms): from 8 s (50 k-points, 2 steps) to 20 s (243 k-points, 4 steps) on 4 vCPUs (Intel Xeon), summing to 65 s.", "r²SCAN+rVV10 single point with band energies, 2 runs (5 atoms, 81 k-points): 9 s (bands at 27 k-points) and 18 s (bands at 69 k-points) on 4 vCPUs (Intel Xeon).", "r²SCAN+rVV10+SOC single point with band energies (5 atoms, 50 k-points, bands at 10 k-points): 21 s on 4 vCPUs (Intel Xeon).", "r²SCAN+rVV10+SOC single point with band energies (5 atoms, 50 k-points, with a search for the band edges over many further k-points): 12 s on 16 vCPUs (Intel Xeon).", "Together these used 14 vCPU-minutes."]}}